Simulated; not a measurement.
{"step": "Ge–H → bare Ge + H in a nearby bond", "site": "a dangling bond on Ge, backed by three Ge", "place": "0.7 Å into the Ge from interface 1, the upper (001) face of Ge under Al₂O₃", "stack": "Al₂O₃ on Ge(001)", "series": ["H that leaves one passivated site, to end in a nearby bond (at H104, a dangling bond on Ge, backed by three Ge) in a stack of Al₂O₃ on Ge(001), by the charge", "the step X–H → bare X + H in a nearby bond (X is the site's own atom), at the dangling bonds in a stack of Al₂O₃ on Ge(001)"], "model": "The clean cell has 242 atoms and is 11.4 × 11.4 Å in the plane. It repeats 17 Å of Ge and 13 Å of amorphous Al₂O₃, with no vacuum. The cell is a periodic stack of 17 Å of Ge(001), at its own r²SCAN lattice in the plane, and 13 Å of amorphous Al₂O₃, of about 3.1 g/cm³. The channel's two faces have 25 Ge–O and 4 Ge–H bonds, and 2 Ge–Ge between their own atoms. The film has just enough oxygen to close every shell. The learned potentials NEP89 and PET-MAD melted the film and cooled it over about 140 ps, with restraints that kept the faces' chosen bonds, the layers and a small dipole, and kept it from crystallising. It was chosen from several such quenches for a clean gap and a weak field in the channel, in r²SCAN. r²SCAN made and undid 12 defects in it, to let it settle, and relaxed its atoms and its period. A real interface has many local structures, and this is only one model. ", "method": "Plane-wave PAW DFT in our DFT code, with waves that fade out about a cutoff of 510 eV and end at 561, the one k-point (¼, ¼, ¼) and 0.01 eV of Gaussian smearing. A model of springs sketched routes for this step, with its possible partners and the sides from which they meet. PET-MAD and another learned potential followed those, and proposed 4 routes. The meta-GGA r²SCAN took a single point at each one's top, and relaxed the ends of each, with all atoms free in a fixed lattice. It ran a climbing-image nudged elastic band of five inner images on 2 of them, and the one with about the lowest top is given, with a preference for the named bonds and for low ends. The screened hybrid HSE06 then relaxed that route's ends and band again. The values in the double range-separated hybrid HISS are single points on HSE06's structures. The values in the GGA RPBE are single points on r²SCAN's structures. The periodic images of each stage's fitted dipole are removed by this study's own model of layered dielectrics. Every functional's start, top and end were solved with a search for lower electronic states. This is one step at one site of one model, and another mechanism can be lower. The energies have no vibrations, tunnelling or temperature.", "known_errors": "Against 10 measured activation energies of H₂'s reaction with dangling bonds and of the H's loss, with zero-point terms, HSE06 was 0.35 eV off on average (16% of their size). That missed our marks, but beat predicting no change between like cases. The others' mean misses were: HISS 0.36 eV (17%), r²SCAN 0.39 eV (18%). At the Si and Ge of a channel, its barriers counted from H₂ in the gas were on average 0.33 eV too low (21%), and its energies to free an H atom 0.48 eV too high (18%). Some of the measured barriers count from H₂ dissolved in the oxide, which could move that first error by 0.1 eV (6%) either way. Those are all in Si, SiGe, SiC or SiO₂, and no other material's, passivant's or step's energy was checked. In 162 cases drawn at random, a wider search from another seed found a top over 0.1 eV lower in r²SCAN for 11, by up to 1.05 eV (65% of its barrier). In 124 cases, VASP's r²SCAN barrier on the same structures differed by 0.01 eV on average (0.9%).", "notes": ["In HSE06 and r²SCAN the step between the relaxed ends differs from its name, as Ge87–Ge93 also breaks, Ge94–O131 also breaks and Ge93–O189 also forms.", "In HSE06 and r²SCAN H243 ends on Ge90 alone, and not midway in a bond.", "In HSE06 and r²SCAN an atom over 5 Å away moves by over 0.4 Å between the ends, so the energies may include a change in the stack itself.", "In HSE06 the path passes a well of at least 0.31 eV, so it is more than one step, and only one of its tops was climbed.", "In r²SCAN the path passes a well of at least 0.32 eV, so it is more than one step, and only one of its tops was climbed."], "conventions": "The reaction energy is the end's less the start's. Each is this route's own local minimum, with the reactants or the products side by side, and their lowest form can lie well under it. Atoms keep their numbers in the clean stack, but for added ones and the site's own H, which follow those, and z runs across the layers. Each near atom is given in one periodic image, so a bond may cross the cell's edge. An IAO charge is an atom's charge in our DFT code's intrinsic atomic orbitals.", "bonds_in_HSE06": {"broken": ["Ge82–Ge90", "Ge87–Ge93", "Ge93–H243", "Ge94–O131", "Al123–O220", "Al160–O234", "O207–Al209"], "formed": ["Ge82–Ge87", "Ge90–H243", "Ge93–O189", "Al120–O207", "Al147–O234", "O220–Al229"]}, "barrier_eV": {"HSE06": 1.24, "HISS": 1.62, "r²SCAN": 1.17, "RPBE": 0.79}, "reverse_barrier_eV": {"HSE06": 0.38, "HISS": 0.52, "r²SCAN": 0.33, "RPBE": 0.15}, "reaction_energy_eV": {"HSE06": 0.87, "HISS": 1.09, "r²SCAN": 0.85, "RPBE": 0.65}, "agreement_of_the_functionals": {"spread_of_the_barrier": "0.83 eV, or 67% of HSE06's barrier", "all_give_the_reaction_energy_one_sign": true}, "paths": {"HSE06": {"distance_along_it_angstrom": [0.0, 1.61, 3.05, 4.36, 5.43, 6.73, 7.73], "uncorrected_energy_eV": [0.0, 0.43, 0.81, 0.5, 0.57, 1.25, 0.87], "lengths_angstrom": {"Ge82–Ge87": [3.87, 3.72, 3.37, 3.42, 3.22, 2.61, 2.66], "Ge82–Ge90": [2.44, 2.44, 2.51, 2.5, 2.6, 3.27, 3.54], "Ge82–H243": [3.23, 2.92, 2.38, 2.0, 1.71, 1.71, 2.05], "Ge87–Ge93": [2.41, 2.46, 2.63, 2.67, 2.75, 2.96, 2.85], "Ge90–H243": [4.08, 3.84, 3.2, 3.11, 2.87, 1.89, 1.53], "Ge93–O189": [3.38, 2.49, 1.94, 1.9, 1.87, 1.84, 1.88], "Ge93–H243": [1.52, 1.53, 1.56, 1.6, 1.69, 2.64, 3.27], "Ge94–O131": [1.96, 1.98, 2.03, 2.68, 2.73, 2.78, 2.79], "Al120–O207": [2.72, 2.69, 2.67, 1.86, 1.87, 1.87, 1.87], "Al123–O220": [2.05, 2.63, 2.47, 2.61, 2.62, 2.67, 2.7], "Al147–O234": [2.96, 2.65, 2.4, 2.52, 2.11, 2.07, 2.07], "Al160–O234": [2.04, 2.17, 2.62, 2.67, 2.55, 2.55, 2.55], "O207–Al209": [1.92, 1.91, 1.93, 2.8, 2.78, 2.78, 2.77], "O220–Al229": [2.39, 2.11, 2.18, 2.2, 2.11, 2.08, 2.06]}}, "r²SCAN": {"distance_along_it_angstrom": [0.0, 1.82, 3.16, 4.34, 5.59, 6.96, 7.94], "uncorrected_energy_eV": [0.0, 0.46, 0.75, 0.42, 0.43, 1.18, 0.85], "lengths_angstrom": {"Ge82–Ge87": [3.86, 3.68, 3.41, 3.42, 3.39, 2.61, 2.66], "Ge82–Ge90": [2.44, 2.44, 2.5, 2.49, 2.52, 3.27, 3.5], "Ge82–H243": [3.23, 2.91, 2.31, 2.15, 1.73, 1.69, 2.02], "Ge87–Ge93": [2.41, 2.51, 2.64, 2.66, 2.74, 2.95, 2.85], "Ge90–H243": [4.07, 3.88, 3.2, 3.16, 2.93, 1.92, 1.54], "Ge93–O189": [3.4, 2.28, 1.95, 1.91, 1.87, 1.85, 1.88], "Ge93–H243": [1.52, 1.53, 1.56, 1.58, 1.67, 2.62, 3.21], "Ge94–O131": [1.96, 2.01, 2.01, 2.63, 2.74, 2.8, 2.81], "Al120–O207": [2.73, 2.68, 2.7, 1.88, 1.87, 1.87, 1.87], "Al123–O220": [2.06, 2.71, 2.47, 2.59, 2.65, 2.68, 2.7], "Al147–O234": [2.98, 2.62, 2.19, 2.55, 2.08, 2.07, 2.06], "Al160–O234": [2.05, 2.18, 2.58, 2.68, 2.58, 2.57, 2.58], "O207–Al209": [1.93, 1.92, 1.93, 2.73, 2.8, 2.8, 2.79], "O220–Al229": [2.37, 2.11, 2.13, 2.22, 2.09, 2.09, 2.06]}}}, "hydrogen's_vibrations_in_r²SCAN": {"moving_atoms_with_all_others_held": ["H243"], "harmonic_modes_per_cm": {"start": [488, 522, 2128], "top": ["535i", 647, 1256], "end": [545, 653, 1936]}, "zero_point_energy_to_add_eV": {"barrier": {"H": -0.077, "D": -0.054}, "reverse_barrier": {"H": -0.076, "D": -0.054}, "reaction_energy": {"H": 0.0, "D": 0.0}}}, "rates": {"about": "Estimates as (kT/h) exp(−barrier/kT), with any zero-point term above, and with no entropy or tunnelling. They are for atoms that already lie as at that end, so the supply of a reactant isn't in them. A barrier under 0.15 eV has none, nor has a path with no top between its ends, or an end that is held or that lies over a dip. The isotope ratio is from the harmonic partition functions of the modes above. An error of 0.1 eV is a factor of 18 at 125 °C, and of 6 at 400 °C.", "forward at 125 °C": {"log10_per_second": {"HSE06": -1.8, "HISS": -6.6, "r²SCAN": -0.9, "RPBE": 3.9}, "spread_in_decades": 10.5, "rate_over_that_with_D_for_every_moving_H": 2.2}, "forward at 400 °C": {"log10_per_second": {"HSE06": 4.4, "HISS": 1.6, "r²SCAN": 5.0, "RPBE": 7.8}, "spread_in_decades": 6.2, "rate_over_that_with_D_for_every_moving_H": 1.8}, "reverse at 125 °C": {"log10_per_second": {"HSE06": 9.1, "HISS": 7.3, "r²SCAN": 9.7}, "spread_in_decades": 2.4, "rate_over_that_with_D_for_every_moving_H": 2.1}, "reverse at 400 °C": {"log10_per_second": {"HSE06": 10.9, "HISS": 9.8, "r²SCAN": 11.2}, "spread_in_decades": 1.4, "rate_over_that_with_D_for_every_moving_H": 1.7}}, "electrons_in_HSE06": {"gap of Ge, eV": 0.67, "start": {"iao_charges": {"H243": 0.02, "Ge93": 0.1, "Ge82": -0.03, "Ge90": 0.85}}, "top": {"iao_charges": {"H243": 0.0, "Ge93": 0.58, "Ge82": 0.03, "Ge90": 0.7}, "localised orbitals over the valence edge of Ge": [{"eV": -0.5, "spin": "both", "filling": 1.0, "largest_shares": {"Ge93": 0.1, "Ge94": 0.08, "Ge87": 0.06, "Ge82": 0.05}}, {"eV": -0.18, "spin": "both", "filling": 1.0, "largest_shares": {"Ge90": 0.07, "Ge81": 0.06, "Ge93": 0.05, "Ge82": 0.05}}]}, "end": {"iao_charges": {"H243": -0.07, "Ge93": 0.47, "Ge82": -0.02, "Ge90": 0.94}, "localised orbitals over the valence edge of Ge": [{"eV": -0.79, "spin": "both", "filling": 1.0, "largest_shares": {"Ge82": 0.1, "Ge87": 0.1, "Ge93": 0.06, "Ge78": 0.05}}, {"eV": -0.19, "spin": "both", "filling": 1.0, "largest_shares": {"Ge93": 0.14, "Ge82": 0.06, "Ge94": 0.05, "Ge77": 0.05}}]}}, "ends_in_HSE06": {"start": [{"atom": "H243", "bonds_angstrom": {"Ge93": 1.518}}, {"atom": "Ge93", "bonds_angstrom": {"H243": 1.518, "Ge87": 2.409, "Ge82": 2.411, "Ge94": 2.501}, "bond_angles_degrees": [101.4, 103.1, 106.8, 108.6, 116.7, 118.8]}, {"atom": "Ge82", "bonds_angstrom": {"Ge93": 2.411, "Ge90": 2.444, "Ge77": 2.459, "Ge74": 2.459}, "bond_angles_degrees": [99.6, 102.9, 109.0, 111.8, 113.6, 120.0]}, {"atom": "Ge90", "bonds_angstrom": {"O101": 1.777, "O97": 1.876, "Ge82": 2.444, "Ge81": 2.482}, "bond_angles_degrees": [86.6, 102.9, 108.7, 113.1, 119.7, 122.9]}], "end": [{"atom": "H243", "bonds_angstrom": {"Ge90": 1.527}}, {"atom": "Ge93", "bonds_angstrom": {"O189": 1.876, "Ge82": 2.532, "Ge94": 2.642}, "bond_angles_degrees": [90.3, 96.6, 129.5]}, {"atom": "Ge82", "bonds_angstrom": {"Ge74": 2.52, "Ge77": 2.52, "Ge93": 2.532, "Ge87": 2.656}, "bond_angles_degrees": [66.7, 103.5, 105.4, 111.9, 115.9, 140.0]}, {"atom": "Ge90", "bonds_angstrom": {"H243": 1.527, "O101": 1.776, "O97": 1.844, "Ge81": 2.438}, "bond_angles_degrees": [87.5, 105.1, 108.4, 111.0, 112.8, 125.2]}]}, "near_atoms_in_HSE06_angstrom": {"start": {"H243": [1.44, -1.27, 1.39], "Ge82": [0.13, 0.07, -1.24], "Ge90": [-1.41, 1.36, 0.14], "Ge93": [1.94, -0.93, 0.0], "O131": [1.86, 1.71, 1.41], "O101": [-0.94, 2.11, 1.68], "O97": [-2.75, 0.47, 1.12], "Ge74": [-1.37, -1.35, -2.57], "O189": [1.28, -0.19, 3.24], "Ge77": [1.42, 1.62, -2.66], "Al209": [0.74, 2.79, 2.43], "Ge94": [3.41, 1.05, 0.41], "Ge87": [2.84, -2.69, -1.37], "Al153": [2.53, 0.97, 3.01], "Ge89": [-3.94, -1.0, 0.6], "O103": [-0.92, -3.67, 1.5], "Al237": [-2.67, 1.71, 2.61], "Ge81": [-2.71, 2.88, -1.33], "O234": [1.96, -3.63, 2.24], "O208": [-0.06, -2.4, 3.96], "Al169": [0.27, -3.61, 2.73], "Al147": [1.52, -1.51, 4.25], "O105": [4.19, 0.9, 2.09], "Ge69": [2.93, 0.13, -3.94], "O207": [2.08, 2.5, 3.77], "O107": [4.58, -3.29, 1.42], "Ge96": [4.04, -4.2, 0.07], "O194": [3.2, -2.14, 4.09], "O220": [1.75, -1.28, 6.02], "Al160": [3.84, -3.42, 3.03], "Al229": [4.04, -1.13, 5.38], "Al120": [3.89, 1.68, 5.63], "Al123": [2.25, -2.93, 7.14]}, "top, those over 0.1 Å from the start": {"H243": [0.0, 0.0, 0.0], "Ge82": [0.79, -0.62, -1.38], "Ge90": [-1.45, 1.21, 0.14], "Ge93": [2.15, -1.18, 0.98], "O131": [1.6, 1.9, 1.64], "O101": [-1.16, 2.2, 1.64], "O97": [-2.83, 0.41, 1.19], "Ge74": [-1.26, -1.42, -2.57], "O189": [1.71, -0.52, 2.65], "Ge77": [1.51, 1.5, -2.52], "Al209": [0.4, 2.95, 2.26], "Ge94": [3.8, 0.85, 0.31], "Ge87": [2.56, -2.53, -1.61], "Al153": [2.57, 1.12, 2.89], "Ge89": [-3.87, -1.08, 0.6], "O103": [-1.04, -3.7, 1.39], "O234": [1.66, -3.3, 2.44], "O208": [-0.23, -2.25, 3.87], "Al169": [-0.07, -3.6, 2.76], "Al147": [1.61, -1.83, 3.89], "O105": [4.27, 1.16, 2.04], "O207": [2.3, 2.33, 4.19], "O107": [4.35, -3.06, 1.36], "Ge96": [3.81, -3.99, -0.02], "O194": [3.35, -2.24, 4.09], "O220": [1.73, -1.09, 5.59], "Al160": [4.14, -3.38, 3.06], "Al229": [3.8, -1.04, 5.38], "Al120": [3.6, 1.81, 5.42], "Al123": [2.3, -3.09, 7.26]}, "end, those over 0.1 Å from the start": {"H243": [-0.62, 0.43, -0.24], "Ge82": [0.81, -0.6, -1.28], "Ge90": [-1.7, 1.44, 0.14], "Ge93": [2.06, -1.07, 0.87], "O131": [1.58, 1.92, 1.64], "O101": [-1.2, 2.26, 1.63], "O97": [-2.91, 0.5, 1.16], "Ge74": [-1.21, -1.41, -2.55], "O189": [1.68, -0.5, 2.62], "Ge77": [1.5, 1.47, -2.53], "Al209": [0.39, 2.98, 2.26], "Ge94": [3.79, 0.85, 0.3], "Ge87": [2.61, -2.54, -1.51], "Al153": [2.55, 1.12, 2.89], "Ge89": [-3.9, -1.09, 0.58], "O103": [-1.04, -3.71, 1.39], "Al237": [-2.77, 1.77, 2.67], "Ge81": [-2.85, 2.93, -1.42], "O234": [1.67, -3.32, 2.43], "O208": [-0.23, -2.25, 3.85], "Al169": [-0.05, -3.61, 2.75], "Al147": [1.62, -1.82, 3.85], "O105": [4.25, 1.16, 2.03], "O207": [2.28, 2.32, 4.19], "O107": [4.48, -3.16, 1.36], "Ge96": [3.87, -4.03, 0.0], "O194": [3.35, -2.23, 4.06], "O220": [1.73, -1.09, 5.56], "Al160": [4.15, -3.38, 3.06], "Al229": [3.77, -1.04, 5.38], "Al120": [3.58, 1.8, 5.42], "Al123": [2.3, -3.1, 7.26]}}, "other_routes_in_r²SCAN": ["Its start relaxed to quite another structure.", "Its top lies 0.21 eV over the given one's, and in it Ge94–O131 also breaks, Ge93–O131 also forms and Ge93–O189 also forms."], "run_times": ["r²SCAN relaxation in our DFT code (242 atoms): 102 s on 16 vCPUs (AMD EPYC).", "r²SCAN single point with a search for lower states in our DFT code (242 atoms): 150 s on 16 vCPUs (AMD EPYC).", "sketches of the reaction's routes from a model of springs: 4 s on 2 vCPUs (AMD EPYC).", "searches for saddles and their ends with a learned potential, and not DFT (242 atoms): 33 s on one shared H100.", "r²SCAN single point in our DFT code, 4 runs (242 atoms): 52 to 161 s each on 16 vCPUs (AMD EPYC 9755, AMD EPYC 9R45, Intel Xeon).", "r²SCAN relaxation of a reaction's end in our DFT code, 7 runs (242 atoms): 130 to 581 s each on 16 vCPUs (AMD EPYC, AMD EPYC 9755, Intel Xeon).", "search of the reaction's routes with the learned potential PET-MAD (242 atoms): 547 s on 16 vCPUs (AMD EPYC).", "r²SCAN elastic band in our DFT code, 2 runs (242 atoms): 1,477 to 2,716 s each on 32 vCPUs (AMD EPYC 9755, Intel Xeon).", "r²SCAN single point with a search for lower states in our DFT code, 3 runs (242 atoms): 13 to 15 s each on one H100.", "HSE06 relaxation in our DFT code (242 atoms): 231 s on 32 vCPUs (AMD EPYC).", "HSE06 single point with a search for lower states in our DFT code, 4 runs (242 atoms): 49 to 51 s each on one H100.", "HSE06 relaxation of a reaction's end in our DFT code, 2 runs (242 atoms): 18 to 20 s each on one H100.", "HSE06 elastic band in our DFT code (242 atoms): 166 s on one H100.", "HISS single point with a search for lower states in our DFT code, 3 runs (242 atoms): 60 to 64 s each on one H100.", "HISS single point with a search for lower states in our DFT code (242 atoms): 83 s on one H200.", "RPBE single point with a search for lower states in our DFT code, 3 runs (242 atoms): 13 to 22 s each on one H100.", "RPBE single point with a search for lower states in our DFT code (242 atoms): 232 s on 16 vCPUs (Intel Xeon).", "r²SCAN displacements of hydrogen in our DFT code, 3 runs (242 atoms): 316 to 526 s each on 16 vCPUs (AMD EPYC, Intel Xeon)."]}